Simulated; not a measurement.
{"material": "amorphous SrTiO₃", "defect": "Nb in place of Ti", "method": "These results are calculated by density functional theory, in the hybrid HSE06 unless a key names another functional. The film is modelled by 6 periodic cells, with no surface, which were chosen from 8 for a low energy and a wide gap. First the learned potential PET-MAD-S 1.6 quenched them from the melt at about 60 K/ps, with springs to keep hot anions from pairing. r²SCAN then aged each by keeping whichever of over 100 local disturbances lowered it, and r²SCAN+rVV10 relaxed it to zero stress. Plain r²SCAN then relaxed its atoms once more. Each site is a random Ti atom of a cell. The film only relaxes about the defect, and isn't melted or annealed with it, so an impurity that was there during growth may be bonded otherwise. Our plane-wave PAW DFT code relaxed each charge at fixed volume and spin, first in r²SCAN (500 eV) from distorted starts and from the neighbouring charges' structures, and then in HSE06 (450 eV) from the best of those, at Γ. Spin–orbit coupling and zero-point motion are left out. Charged cells have Kumagai and Oba's correction, and vertical levels that of Gake et al., both in our own code, with the film's dielectric constants from perturbation theory in r²SCAN, at Γ in one to three of its cells.", "known_error": "In our tests, mostly on vacancies, H and main-group guests in oxides and nitrides, a site's thermodynamic level in HSE06 moved by 0.05 eV in VASP at the same structures (root mean square), by 0.2 in a cell four times as large, and by 0.2 with 60% more starts, which moved a mean of six sites by 0.1. Most hardly moved, and a few by 1 eV or more. Those starts moved HSE06's vertical levels by 0.4 eV, and formation energies in both HSE06 and r²SCAN by 0.2, apart from two sites in Si₃N₄. Where we compared them, HSE06's gaps of such cells lay from about 1.5 eV under measured ones (SiO₂ and AlN) to about 1 over (Nb₂O₅), so whether a level near an edge is in a real film's gap isn't settled.", "check_against_measurements": "In HSE06, eleven vertical levels in amorphous oxides were 0.9 eV from measured absorption, photoemission and detrapping energies (root mean square), which misses our bar of 0.6, though an absorption also has the attraction that these leave out. The error in a change was 1.2 eV, against 2.1 for predicting none. HSE06's thermodynamic levels in two silicate glasses failed against redox potentials in melts: under 80% of pairs were in order, and changes were worse than predicting none. A melt compensates each charge and these cells don't, and the errors follow the defect's charge, by about 1 eV for each unit.", "definitions": "A level is the Fermi level at which two relaxed charges are equal in energy, whatever barrier lies between them. A vertical level keeps the atoms of its first charge, and has no attraction between electron and hole. Each method's edges are its own highest filled and lowest empty levels of the same cell with nothing added. They can be tail states, and they and the film's own traps can lie on the miscoordinated atoms that a fast quench leaves. U is the level at which a charge gains an electron less that at which it loses one. It is given only at sites where every carrier is on or beside the defect, and the spin on the Nb changes in both steps with no bond between anions made or broken, so its mean needn't be the difference of the mean levels. A carrier counts as spread if under about half of it lies in a sphere of 15 atoms' volume. So small a cell can't hold a shallow, hydrogen-like state. A state with no unpaired electron is spin-restricted. Each method has its own state of each charge, which is the lowest that it found, except that one with a spread carrier has to be 0.7 eV lower to count, and one with a carrier trapped elsewhere 0.5 eV. Charges that weren't tried can be lower, as the film itself can trap further carriers. A bond is any contact within 0.45 Å of the covalent radii's sum that no third atom bridges at over 80°. Formation energies have the Fermi level at the method's own valence edge, and exchange atoms with bcc Nb and ω-Ti. They leave out what the glass itself gained, where undoing the defect shows a gain. If the Nb held all the change, its formal valence would be the charge plus 4. An atom's spin or share is that in its Voronoi cell.", "charges_tried": ["+1", "0", "−1"], "site": "6 of 6", "place_angstrom": [9.34, 10.14, 2.73], "bonds_of_the_Ti_that_was_there_in_r2scan": "O at 1.82, O at 1.84, O at 1.90, O at 1.96, O at 2.08 Å", "the_host_cells_atoms_by_number_of_bonds_in_r2scan": {"O": {"3": 15, "4": 42, "5": 6}, "Sr": {"6": 11, "7": 8, "8": 1, "9": 1}, "Ti": {"4": 4, "5": 14, "6": 3}}, "structure_before_relaxing_made_from_the_r2scan_host": {"lattice_angstrom": [[11.464, -0.147, -0.447], [-0.154, 11.948, -0.421], [-0.447, -0.413, 11.428]], "positions_angstrom": {"O1": [4.31, 3.38, 9.36], "O2": [9.69, 2.87, 1.45], "O3": [8.08, 9.52, 4.26], "O4": [0.43, 6.87, 7.25], "O5": [6.58, 5.36, 3.87], "O6": [7.07, 0.87, 1.46], "O7": [7.52, 3.92, 6.36], "O8": [5.19, -0.93, 2.92], "O9": [7.19, 2.65, 3.82], "O10": [8.88, 6.12, 5.21], "O11": [7.05, 2.69, 9.05], "O12": [3.0, 1.27, 5.42], "O13": [4.78, 1.73, 2.46], "O14": [0.93, 8.01, 1.34], "O15": [8.18, -0.38, 10.66], "O16": [4.66, 0.26, 7.65], "O17": [10.14, 4.43, 7.77], "O18": [1.79, -0.39, 3.72], "O19": [7.83, 6.13, 10.12], "O20": [3.42, 10.36, 5.35], "O21": [0.75, 3.83, 2.87], "O22": [0.67, 9.39, 8.2], "O23": [5.13, 7.46, 9.71], "O24": [3.5, 4.39, 2.93], "O25": [7.54, 9.97, 1.96], "O26": [10.21, 2.98, 10.03], "O27": [7.76, 8.87, 10.9], "O28": [2.24, 0.09, 9.33], "O29": [3.18, 11.22, 0.6], "O30": [6.79, 10.86, 7.37], "O31": [3.06, 5.73, 0.04], "O32": [0.88, 8.82, 4.51], "O33": [1.3, 3.81, 8.76], "O34": [4.83, 3.07, 6.74], "O35": [3.97, 6.83, 6.81], "O36": [10.84, 1.75, 5.72], "O37": [5.46, 8.34, 3.36], "O38": [3.59, 8.27, 0.69], "O39": [1.95, 7.58, 9.74], "O40": [10.67, 0.25, 8.13], "O41": [9.93, 7.79, 8.66], "O42": [2.42, 6.94, 3.24], "O43": [9.62, 3.89, 3.94], "O44": [1.74, 13.85, 0.25], "O45": [2.19, 4.71, 5.31], "O46": [6.28, 3.77, 1.0], "O47": [10.16, 11.2, 3.99], "O48": [0.96, -0.41, 6.83], "O49": [0.28, 11.16, 10.4], "O50": [0.02, 6.1, 3.89], "O51": [5.96, 10.94, -0.27], "O52": [9.46, 11.41, 1.33], "O53": [9.42, 10.22, 6.47], "O54": [11.48, 5.94, 9.88], "O55": [5.78, 5.48, 8.02], "O56": [9.65, 5.66, 1.39], "O57": [6.95, 8.0, 7.32], "O58": [5.99, 10.86, 4.99], "O59": [8.29, 12.49, 5.51], "O60": [6.77, 7.04, 0.91], "O61": [4.46, 1.14, -0.2], "O62": [4.41, 9.28, 7.78], "O63": [10.13, 8.52, 2.48], "Sr64": [3.89, 3.49, 0.31], "Sr65": [10.22, 7.59, -0.14], "Sr66": [6.01, 0.56, 9.74], "Sr67": [2.36, 1.96, 3.14], "Sr68": [8.29, 5.99, 7.67], "Sr69": [3.59, 9.28, 10.15], "Sr70": [4.72, 6.38, 1.99], "Sr71": [8.01, 7.13, 2.96], "Sr72": [2.77, 2.01, 7.79], "Sr73": [3.09, 5.48, 8.91], "Sr74": [3.0, 9.61, 2.59], "Sr75": [2.31, 8.43, 6.42], "Sr76": [10.79, 1.31, -0.15], "Sr77": [4.66, 5.04, 5.36], "Sr78": [9.36, 1.48, 3.55], "Sr79": [5.55, 1.36, 5.23], "Sr80": [10.24, 8.23, 5.43], "Sr81": [8.5, 9.7, 8.68], "Sr82": [-0.11, 4.65, 6.13], "Sr83": [9.02, 2.29, 7.72], "Sr84": [8.36, 4.29, -0.25], "Ti85": [6.25, 9.88, 3.34], "Ti86": [-0.22, 4.34, 9.6], "Ti87": [1.97, 5.11, 3.6], "Ti88": [6.66, 7.31, 10.78], "Ti89": [2.22, 7.31, 0.08], "Ti90": [5.35, 7.49, 7.83], "Ti91": [0.61, 7.66, 3.21], "Ti92": [0.2, 7.6, 8.84], "Ti93": [10.5, 12.01, 5.73], "Ti94": [10.42, 4.31, 2.32], "Ti95": [2.57, 0.51, -0.16], "Ti96": [5.1, 0.06, 1.31], "Ti97": [4.94, 10.64, 6.63], "Ti98": [2.25, -0.34, 5.41], "Ti99": [7.82, 10.8, 5.8], "Ti100": [5.7, 3.65, 8.21], "Ti101": [0.48, 11.2, 8.55], "Ti102": [7.86, 11.07, 0.25], "Ti103": [7.96, 4.55, 4.74], "Ti104": [6.44, 2.46, 2.19], "Nb105": [9.34, 10.14, 2.73]}}, "gap_in_hse06_ev": 4.64, "gap_in_r2scan_ev": 3.29, "levels": [{"charges": "+1/0", "above_valence_edge_in_hse06_ev": 3.76, "below_conduction_edge_in_hse06_ev": 0.88, "above_valence_edge_in_r2scan_ev": 2.94}, {"charges": "0/−1", "above_valence_edge_in_hse06_ev": 3.81, "below_conduction_edge_in_hse06_ev": 0.83, "above_valence_edge_in_r2scan_ev": 3.39, "notes_on_hse06": ["Here a carrier lies mainly on the film's atoms beyond the defect's first neighbours at charge −1, in a trap that the film has anyway or that the defect made."]}], "vertical_levels": [{"from_charge": "0", "to_charge": "+1", "above_valence_edge_in_hse06_ev": 2.51, "below_conduction_edge_in_hse06_ev": 2.13}], "states_in_hse06": [{"charge": "+1", "unpaired_electrons": 0, "lowest_of_the_charges_tried_at_fermi_levels": "below 3.76 eV", "formation_energy_in_r2scan_ev": -0.99, "correction_included_in_hse06_ev": 0.21, "bonds_of_the_added_Nb": "O at 1.79, O at 1.82, O at 1.91, O at 1.95, O at 2.37 Å", "unpaired_electrons_tried_in_either_method": [0], "starts": {"HSE06": 1, "r²SCAN": 8}, "largest_force_ev_per_angstrom": 0.034, "relaxed_positions_of_atoms_that_moved_over_0.15_angstrom": {"O1": [4.22, 3.34, 9.26], "O3": [8.0, 9.52, 4.4], "O5": [6.62, 5.52, 3.84], "O6": [6.74, 1.33, 1.26], "O8": [5.29, -0.6, 3.0], "O9": [6.96, 2.74, 3.77], "O12": [2.77, 1.1, 5.29], "O13": [4.49, 1.89, 2.42], "O14": [1.01, 7.74, 1.38], "O15": [8.16, -0.47, 10.86], "O18": [1.59, -0.58, 3.55], "O21": [0.73, 4.04, 3.07], "O24": [3.47, 4.59, 3.12], "O25": [7.8, 10.89, 2.05], "O27": [7.71, 8.76, 11.0], "O32": [0.77, 9.25, 4.45], "O33": [1.3, 3.69, 8.98], "O36": [10.97, 1.9, 5.95], "O37": [5.77, 8.67, 2.96], "O42": [2.46, 7.21, 3.6], "O45": [2.16, 4.87, 5.47], "O46": [5.96, 4.09, 1.03], "O47": [10.39, 11.39, 4.05], "O50": [0.01, 6.4, 4.01], "O52": [10.49, 11.72, 1.32], "O59": [8.49, 12.47, 5.53], "O63": [10.46, 8.8, 2.18], "Sr64": [3.68, 3.48, 0.04], "Sr67": [2.12, 2.04, 3.08], "Sr70": [4.85, 6.32, 1.93], "Sr71": [8.1, 7.3, 2.98], "Sr73": [3.0, 5.45, 8.78], "Sr74": [3.39, 9.62, 2.59], "Sr75": [2.33, 8.32, 6.28], "Sr76": [10.77, 1.3, -0.31], "Sr78": [9.0, 1.31, 3.32], "Sr79": [5.28, 1.29, 5.05], "Sr83": [8.92, 2.4, 7.7], "Ti85": [6.53, 10.17, 3.31], "Ti87": [1.99, 5.3, 3.79], "Ti91": [0.7, 7.81, 3.24], "Ti93": [10.49, 12.21, 5.88], "Ti96": [5.04, 0.27, 1.37], "Ti98": [2.1, -0.52, 5.41], "Ti102": [7.67, 10.86, 0.23], "Ti104": [6.1, 2.76, 2.19], "Nb105": [11.06, 10.57, 2.57]}}, {"charge": "0", "unpaired_electrons": 1, "carriers": "on or beside the defect", "lowest_of_the_charges_tried_at_fermi_levels": "above 3.76 eV and below 3.81 eV", "formation_energy_in_r2scan_ev": 1.95, "bonds_of_the_added_Nb": "O at 1.81, O at 1.93, O at 1.95, O at 2.07, O at 2.38 Å", "atoms_with_most_spin": [{"atom": "Nb105", "spin": 0.62}], "unpaired_electrons_tried_in_either_method": [1], "starts": {"HSE06": 1, "r²SCAN": 9}, "largest_force_ev_per_angstrom": 0.03, "relaxed_positions_of_atoms_that_moved_over_0.15_angstrom": {"O6": [6.78, 1.32, 1.27], "O8": [5.29, -0.59, 3.0], "O9": [7.01, 2.72, 3.79], "O12": [2.8, 1.17, 5.33], "O13": [4.53, 1.91, 2.42], "O14": [0.98, 7.64, 1.37], "O15": [8.16, -0.46, 10.84], "O18": [1.63, -0.54, 3.64], "O21": [0.76, 3.99, 3.06], "O24": [3.5, 4.62, 3.1], "O25": [7.78, 10.86, 2.03], "O32": [0.71, 9.16, 4.49], "O36": [10.92, 1.92, 6.03], "O37": [5.72, 8.67, 2.97], "O40": [10.67, 0.19, 8.27], "O42": [2.45, 7.2, 3.6], "O45": [2.18, 4.86, 5.47], "O46": [6.03, 4.1, 1.05], "O47": [10.61, 11.49, 4.08], "O48": [1.03, -0.3, 6.98], "O50": [0.02, 6.31, 3.99], "O52": [10.52, 11.63, 1.26], "O59": [8.46, 12.45, 5.48], "O63": [10.37, 8.64, 2.24], "Sr64": [3.75, 3.5, 0.11], "Sr65": [10.27, 7.43, -0.13], "Sr67": [2.12, 1.97, 3.08], "Sr71": [8.13, 7.29, 2.97], "Sr73": [3.0, 5.47, 8.78], "Sr74": [3.31, 9.68, 2.61], "Sr75": [2.31, 8.34, 6.25], "Sr76": [10.81, 1.26, -0.31], "Sr78": [9.07, 1.26, 3.33], "Sr79": [5.3, 1.3, 5.07], "Ti85": [6.5, 10.16, 3.3], "Ti87": [1.99, 5.29, 3.79], "Ti93": [10.5, 12.18, 5.83], "Ti96": [5.07, 0.28, 1.36], "Ti98": [2.08, -0.44, 5.43], "Ti102": [7.69, 10.85, 0.21], "Ti104": [6.15, 2.76, 2.2], "Nb105": [11.05, 10.45, 2.52]}}, {"charge": "−1", "unpaired_electrons": 2, "carriers": "some trapped elsewhere in the film", "lowest_of_the_charges_tried_at_fermi_levels": "above 3.81 eV", "formation_energy_in_r2scan_ev": 5.34, "correction_included_in_hse06_ev": 0.03, "bonds_of_the_added_Nb": "O at 1.80, O at 1.93, O at 1.96, O at 2.07, O at 2.36 Å", "atoms_with_most_spin": [{"atom": "Ti96", "spin": 0.81, "from_the_added_atom_angstrom": 6.0, "bonds": "O at 1.93, O at 1.96, O at 2.07, O at 2.11, O at 2.12, O at 2.14 Å"}, {"atom": "Nb105", "spin": 0.61}], "other_minima": [{"uncorrected_energy_over_this_in_hse06_ev": 0.54, "unpaired_electrons": 0, "carriers": "on or beside the defect"}], "unpaired_electrons_tried_in_either_method": [0, 2], "starts": {"HSE06": 2, "r²SCAN": 16}, "largest_force_ev_per_angstrom": 0.022, "relaxed_positions_of_atoms_that_moved_over_0.15_angstrom": {"O1": [4.18, 3.37, 9.28], "O2": [9.83, 2.8, 1.43], "O3": [7.98, 9.54, 4.39], "O5": [6.64, 5.53, 3.85], "O6": [6.89, 1.39, 1.29], "O8": [5.28, -0.58, 3.06], "O9": [7.0, 2.76, 3.8], "O12": [2.78, 1.17, 5.33], "O13": [4.48, 2.02, 2.5], "O14": [0.98, 7.63, 1.39], "O15": [8.18, -0.46, 10.81], "O18": [1.61, -0.55, 3.64], "O21": [0.78, 4.02, 3.08], "O24": [3.5, 4.74, 3.13], "O25": [7.76, 10.84, 2.02], "O32": [0.63, 9.19, 4.53], "O36": [10.92, 1.95, 6.04], "O37": [5.71, 8.67, 2.98], "O42": [2.41, 7.28, 3.67], "O45": [2.18, 4.89, 5.49], "O46": [6.0, 4.13, 1.05], "O47": [10.58, 11.55, 4.06], "O48": [1.01, -0.29, 6.96], "O50": [0.0, 6.33, 4.0], "O52": [10.51, 11.62, 1.25], "O59": [8.45, 12.48, 5.49], "O60": [6.92, 7.06, 0.92], "O63": [10.35, 8.65, 2.23], "Sr64": [3.73, 3.49, 0.14], "Sr65": [10.27, 7.42, -0.11], "Sr67": [2.1, 1.95, 3.07], "Sr70": [4.88, 6.39, 1.93], "Sr71": [8.13, 7.33, 3.01], "Sr73": [2.96, 5.47, 8.76], "Sr74": [3.31, 9.71, 2.57], "Sr75": [2.32, 8.33, 6.22], "Sr76": [10.82, 1.25, -0.33], "Sr78": [9.01, 1.27, 3.26], "Sr79": [5.26, 1.3, 5.03], "Ti85": [6.47, 10.18, 3.29], "Ti87": [1.98, 5.34, 3.82], "Ti91": [0.62, 7.81, 3.25], "Ti93": [10.49, 12.22, 5.82], "Ti96": [5.11, 0.34, 1.38], "Ti98": [2.06, -0.44, 5.43], "Ti102": [7.69, 10.85, 0.18], "Ti104": [6.13, 2.77, 2.2], "Nb105": [11.02, 10.46, 2.53]}}]}